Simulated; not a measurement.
{"fragment": "MoF6", "formula": "MoF6", "covered_by": "F*, 8 in the cell, or 7.1 a nm²", "face": "Mo(110)", "about": "Part of a network of reactions for the thermal atomic layer deposition of Mo on itself. The slab was cut from the crystal at rev-vdW-DF2's lattice (a = 3.149 Å), and is 6.7 Å thick, with its lowest 50% of atoms held. In rev-vdW-DF2's tests of this slab with Cl, CO and an adatom, a finer k-mesh than the energies' moved an energy of adsorption by up to 0.03 eV (1.5%), a wider cell (where the site was the same) by 0.02 eV (0.8%), and more held layers by 0.02 eV (0.9%), where the percentages are of those energies' mean size. ", "method": "Plane-wave PAW DFT in our DFT code. rev-vdW-DF2 made the structures and vibrations, from starts that learned potentials proposed, and r²SCAN+rVV10, optB88-vdW and RPBE are single points on those structures. optB88-vdW is close kin to rev-vdW-DF2, so their agreement shows little. RPBE has no dispersion, so it binds large fragments too weakly, to the slab and to each other. A star marks what is adsorbed. Energies are electronic, with no zero-point energy unless they say so. PET-MAD ran with D3 dispersion. The slab is Mo64, with its lowest 32 atoms held, in a cell of 1.12 nm² by 25 Å, with a dipole correction. Its k-mesh is 2×2 shifted for structures and 3×3 for energies, which are extrapolated from a Gaussian smearing of 0.2 eV. Each energy had a search for lower electronic states. rev-vdW-DF2's also tested for a magnet, and the other methods have spin only where it found one. In a bond or a structure the slab's atoms are marked (s) and the layer's (l), and z is from the slab's highest atom under the layer alone. Atoms count as bonded within 1.22 times the sum of their covalent radii plus 0.1 Å, and hollows of different stacking aren't told apart. Wavenumbers are with the slab held still, so by the reduced mass the stretch of a bond to one of its atoms is too low, by up to about half where that atom is much the lighter. The layer is held still too, so the stretch of a heavy atom's bond to one of its light atoms can be several times too low. The layer's copies are spectators, and whatever the equation names is added to them. Every structure has that same count, which stay whole on the slab but are arranged anew, and its energy is taken against the layer alone, as its own search arranged it, which needn't be the lowest way. What is added can squeeze the spectators into the rest of a small cell, which can cost more than on a wide face at this coverage. Only a metal atom that is added, bare or in a complex, may bond to spectators, and not if one of its ligands is their like. Any other bond to one counts as another species, and so as another step. Whether such a layer would form, or last at a process's temperature, isn't tested here.", "the_layer_alone_in_rev-vdW-DF2": {"copies_by_their_bonds": {"F to 2 Mo": 8}}, "known_errors": ["Against 9 binding energies of H, O and small molecules on Ru, Rh and Ir, derived from measurements, the mean absolute error was 0.33 eV (29% of the mean size) in rev-vdW-DF2, 0.49 (43%) in r²SCAN+rVV10, 0.33 (29%) in optB88-vdW and 0.29 (25%) in RPBE. In rev-vdW-DF2, all of them were too strong. RPBE's error is mostly that of NH₃ and two alkanes, which it binds too weakly or not at all. In rev-vdW-DF2, 7 differences between them of over 0.2 eV (0.61 on average) were 25% off, and 100% had the right sign. So rev-vdW-DF2 missed our pass mark (0.2 eV and 25%, with differences under 50% off and 85% right in sign). Trends between faces are barely tested. No measured case had a halogen, a precursor or a large ligand, or was on Mo or a compound.", "In all 26 whole reactions that were checked against tabulated enthalpies (of metal halides, carbonyls and RuO₄), all four methods put the way from the gaseous precursor to the film too far uphill, by a mean 1.6 to 1.9 eV a molecule (47% to 57% of the mean size). Their spread doesn't show this error, and how it's shared among the steps is unknown.", "That check is of clean faces. Among spectators only two values were checked, water's binding among O on Ru and CO's barrier to burning among O on Rh (with 0.44 of a layer, against the measured 0.5), and the mean absolute error was 0.18 eV (20% of the mean size) in rev-vdW-DF2, 0.33 (37%) in r²SCAN+rVV10, 0.18 (21%) in optB88-vdW and 0.27 (30%) in RPBE. These are too few for a pass.", "A lower arrangement may exist. A fragment that is no step's reactant has seldom had such a start.", "Of 161 random states and tops on covered faces, a search twice as long from another seed found one lower by over 0.1 eV for 29 (18%), by 1.12 eV at most, and only a higher one for 25. It found one for 1 of the 2 that had none.", "In 14 random cases with no spin in the narrower cells, VASP's r²SCAN+rVV10 gave the saddles' heights over their two ends within 0.008 eV of this program's on average (1.0% of their mean size), and 0.04 eV at worst."], "search": "The learned potential PET-MAD relaxed 56 starts, and then 72 changes to the lowest. The starts brought the free molecule down onto the layer or into a hole in it, or took its poses from the clean face, so a lower form may lie behind a barrier. Some were set aside, as it broke up (3 starts). Another learned potential relaxed the lowest again. DFT relaxed 5 of the proposed structures.", "reaction": "MoF6(g) → MoF6*", "its_energy_eV": {"covered": {"rev-vdW-DF2": -1.87, "r²SCAN+rVV10": -2.93, "optB88-vdW": -2.07, "RPBE": -0.58, "range": "2.35 eV, 126% of their mean size (1.06 eV without RPBE)", "signs": "agree"}, "clean": {"rev-vdW-DF2": -2.59, "r²SCAN+rVV10": -3.37, "optB88-vdW": -2.81, "RPBE": -1.46}}, "rise_from_the_clean_face_eV": {"rev-vdW-DF2": 0.72, "r²SCAN+rVV10": 0.44, "optB88-vdW": 0.74, "RPBE": 0.88, "range": "0.44 eV, 63% of their mean size (0.30 eV without RPBE)", "signs": "agree"}, "entrance": "PET-MAD pressed the molecule through the layer onto the slab and lifted it off in several ways, and DFT relaxed only the highest point of the lowest one or two, with the height of its centre held and springs that keep its bonds from stretching far, which can raise it. A point whose layer then moved by over 0.8 Å is passed over, so the easiest way in may be lower. It lay 3.9 Å from the slab, and at -0.28 eV against the free molecule in rev-vdW-DF2. So no clear barrier over the gas was seen, but the potential may hide one further in.", "in_rev-vdW-DF2": {"bonded": "F to 1 Mo (×3)", "bonded_on_the_clean_face": "Mo to 2 Mo; F to 1 Mo (×4)", "bonds_to_the_slab_Å": {"F3–Mo(s)": [2.12], "F5–Mo(s)": [2.1], "F7–Mo(s)": [2.12]}, "own_bonds_Å": {"Mo1–F2": 1.85, "Mo1–F3": 2.03, "Mo1–F4": 1.86, "Mo1–F5": 2.06, "Mo1–F6": 1.85, "Mo1–F7": 2.04}, "bader_charge_e": -1.16, "bader_charges_e": {"Mo1": 2.59, "F2": -0.55, "F3": -0.69, "F4": -0.56, "F5": -0.7, "F6": -0.55, "F7": -0.69}, "work_function_eV": {"the_layer_alone": 5.54, "with_it": 5.95}, "moment_of_the_cell_μB": 1.46, "wavenumbers_cm-1": "31 47 54 59 89 117 119 142 160 218 223 230 274 281 283 395 402 418 620 647 672", "to_the_nearest_spectators_Å": ["F3–F(l) 2.80", "F7–F(l) 2.80", "F5–F(l) 3.68"], "structure_Å": "Mo1 0.00 0.00 3.47; F2 -1.43 -0.77 4.36; F3 1.32 0.65 2.07; F4 1.30 -0.92 4.44; F5 -1.29 0.92 2.16; F6 0.26 1.60 4.36; F7 -0.18 -1.46 2.07; Mo(s) 1.30 1.03 -0.02; Mo(s) -1.46 1.03 0.07; Mo(s) -0.54 -1.57 -0.02; F(l) 3.75 -0.60 1.48; F(l) 1.82 -3.34 1.47; F(l) -4.45 -0.84 1.46"}, "doubts": ["Some of these results are doubtful; see the notes after them."], "notes_on_the_results": {"doubts": ["In rev-vdW-DF2 2 of 5 starts of MoF6* didn't stay as they were. The lowest of those became MoF4* + 2 F*, 0.95 eV below the given state, which may be short-lived."]}, "run_times": ["a search for a fragment's layers with the learned potential PET-MAD (90 atoms): 5,253 s on 16 vCPUs (AMD EPYC).", "anneals by molecular dynamics, and relaxations with a learned potential, and not DFT (72 atoms): 98 s on one shared H100.", "relaxations with a learned potential, and not DFT, 2 runs (72 to 79 atoms): 1 to 2 s each on one shared H100.", "rev-vdW-DF2 relaxation of a slab in our DFT code, 10 runs (72 to 79 atoms): 40 to 1,133 s each on 16 vCPUs (AMD EPYC, Intel Xeon).", "rev-vdW-DF2 single point on a slab in our DFT code, with a search for lower electronic states, 7 runs (72 to 79 atoms): 25 to 893 s each on 16 vCPUs (AMD EPYC, Intel Xeon).", "a search for a fragment's poses with the learned potential PET-MAD (71 atoms): 204 s on 16 vCPUs (AMD EPYC).", "a search for a fragment's poses among spectators with the learned potential PET-MAD (79 atoms): 735 s on 16 vCPUs (Intel Xeon).", "r²SCAN+rVV10 single point on a slab in our DFT code, with a search for lower electronic states, 4 runs (72 to 79 atoms): 157 to 1,036 s each on 16 vCPUs (AMD EPYC, Intel Xeon).", "optB88-vdW single point on a slab in our DFT code, with a search for lower electronic states, 4 runs (72 to 79 atoms): 79 to 286 s each on 16 vCPUs (AMD EPYC, Intel Xeon).", "RPBE single point on a slab in our DFT code, with a search for lower electronic states, 4 runs (72 to 79 atoms): 43 to 251 s each on 16 vCPUs (AMD EPYC, Intel Xeon).", "rev-vdW-DF2 force constants of an adsorbate by finite differences in our DFT code, 2 runs (79 atoms): 474 to 606 s each on 16 vCPUs (AMD EPYC).", "rev-vdW-DF2 relaxation with a molecule's height held in our DFT code, with the learned potential PET-MAD choosing the steps, 2 runs (79 atoms): 287 to 528 s each on 16 vCPUs (AMD EPYC, Intel Xeon)."]}